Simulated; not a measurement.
{"formula": "Ti2Ru3Al", "space_group": "P4/mmm", "property": "relaxed structure and formation energy", "method": {"name": "r²SCAN", "program": "dft", "known_error": "On alloys and other crystals with few anions or none in our tests, it missed measured formation enthalpies by 0.05 eV per atom and volumes by 1.5% on average. Its competing phases and elements may have used any of our builds. Put on one zero, their energies agreed within 0.13 meV per atom in nine of ten, but about one magnetic run in fifty ended in another state."}, "notes": ["A learned potential took the relaxation's first steps, and DFT finished it. No distortion of lower symmetry was looked for, except any that an order of spins or orbitals brings, so the crystal may be unstable against one.", "The hull is built from a list of measured and predicted phases of these elements, in the same method. Most of those were relaxed by a learned potential and then loosely by DFT, which in a few left the potential's cell as it was.", "In our tests the cohesive energies of 22 transition metals missed by 0.4 eV per atom on average, and a compound carries its elements' errors in proportion.", "The states at the Fermi level are averaged over about 0.1 eV.", "A label such as Ru1 counts that element's sites, in the structure's order.", "The formation energy is relative to ω-Ti (lower in r²SCAN than its usual form), hcp Ru and fcc Al.", "Our list of phases has no other structure of this formula, so none was compared."], "structure": {"cell": {"a": 3.048, "c": 9.062}, "sites": [["Ti", "2g", 0, 0, 0.1721], ["Ru", "1c", 0.5, 0.5, 0], ["Ru", "2h", 0.5, 0.5, 0.335], ["Al", "1b", 0, 0, 0.5]], "relaxed_in": "r²SCAN", "before_relaxation": {"source": "a calculated one from the Alexandria database", "space_group": "P4/mmm", "cell": {"a": 3.068, "c": 9.096}, "sites": [["Ti", "2g", 0, 0, 0.1727], ["Ru", "1c", 0.5, 0.5, 0], ["Ru", "2h", 0.5, 0.5, 0.3351], ["Al", "1b", 0, 0, 0.5]]}}, "values": {"formation_energy_eV_per_atom": -0.842, "energy_above_hull_meV_per_atom": 11, "cohesive_energy_eV_per_atom": 6.15, "band_gap_eV": 0.0, "states_at_fermi_level_per_eV_per_atom": 0.42, "unenhanced_sommerfeld_coefficient_mJ_per_K2_per_mol_of_atoms": 0.98, "density_g_per_cm3": 8.4, "volume_Å3_per_atom": 14.03, "magnetic_order": "none", "dimensions_of_bonding": 3, "is_polar": false, "nearest_neighbours_Å": {"Ti–Ru": 2.61, "Ru–Al": 2.62}, "neighbours": {"Ti": "8 Ru (4 at 2.61 and 4 at 2.66 Å), 1 Al at 2.97 Å and 5 Ti (4 at 3.05 and 1 at 3.12 Å)", "Ru1": "8 Ti at 2.66 Å and 6 Ru (2 at 3.04 and 4 at 3.05 Å)", "Ru2": "4 Ti at 2.61 Å, 4 Al at 2.62 Å and 6 Ru (1 at 2.99, 1 at 3.04 and 4 at 3.05 Å)", "Al": "8 Ru at 2.62 Å, 2 Ti at 2.97 Å and 4 Al at 3.05 Å"}, "lowest_mixture_of_other_formulas": [{"formula": "Ti3Ru4Al", "space_group": "I4/mmm", "share_of_atoms": 0.667, "formation_energy_eV_per_atom": -0.865, "structure_is_by_analogy": true}, {"formula": "Ru2TiAl", "space_group": "Fm-3m", "share_of_atoms": 0.333, "formation_energy_eV_per_atom": -0.829, "structure_is_from": "the Materials Project"}], "energy_above_that_mixture_meV_per_atom": 11}, "notes_on_the_results": {"notes": ["The relaxed crystal is itself among the listed phases, one from Alexandria.", "No lower state came from starting with parallel spins."]}, "run_times": {"relaxation_and_ground_state": ["The learned potential PET-MAD, first guess at the structure, which DFT may not use (6 atoms): 15 s on 4 vCPUs (AMD EPYC).", "r²SCAN single point, 5 runs (6 atoms): from 6 s (384 k-points, light settings) to 11 s (1,014 k-points) on 4 vCPUs (AMD EPYC), summing to 46 s.", "r²SCAN relaxation (6 atoms, 432 k-points, 6 steps): 13 s on 4 vCPUs (AMD EPYC).", "r²SCAN relaxation (6 atoms, 1,014 k-points, 3 steps): 7 s on 16 vCPUs (AMD EPYC).", "r²SCAN single point with band energies (6 atoms, 486 k-points, bands at 234 k-points): 13 s on 4 vCPUs (AMD EPYC).", "Together these used 7.7 vCPU-minutes."]}}